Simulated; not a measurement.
{"formula": "AgGaOS", "space_group": "P2_1/c", "property": "Seebeck coefficient against doping and temperature", "of": {"carriers": "electrons"}, "method": {"name": "Boltzmann equation at a constant relaxation time, on HSE06's bands with spin–orbit coupling, as our own script fitted them to its levels and r²SCAN's", "program": "The DFT code and BoltzTraP2 26.3.1", "known_error": "In our only tests with gaps over 1 eV in r²SCAN, on three oxides and TiCoSb, whose gaps reach 2.2 eV, it fell short of all 14 measured coefficients, typically by a third. Our checks add no k-points between the lines that a note describes, so a value can occasionally be off by several times what they show, above all where many bands cross near an edge, as in a supercell."}, "notes": ["Each mass is that of one parabolic band with as many electrons and the same conductivity or Seebeck coefficient.", "The values without an axis are for grains of all orientations side by side. In so low a symmetry the axes are the conductivity's principal ones, which are found anew at each doping and temperature.", "While one sign of carrier conducts, the coefficient depends on how the relaxation time changes with energy, and not on its length. The second set of values has scattering in proportion to the density of states, which in doped crystals missed measurements by more, nearly always falling short, and sometimes had the wrong sign.", "Doping only moves the Fermi level in the static crystal's bands, which is crude at 10²¹ per cm³. Phonon drag and polarons are left out, and whether the crystal can be so doped or so heated isn't calculated.", "The remaining notes are on the crystal's structure and ground state.", "r²SCAN puts Cu's and Ag's filled d levels too high, so such a compound's gap is typically 0.6 to 1.1 eV too narrow, and can close."], "caution": "The crystal's structure or ground state is in some doubt; see the notes after the results.", "structure": {"cell": {"a": 9.218, "b": 5.508, "c": 5.834, "beta": 98.09}, "sites": [["Ag", "4e", 0.0398, 0.2183, 0.3365], ["Ga", "4e", 0.3992, 0.0887, 0.3128], ["O", "4e", 0.4578, 0.1626, 0.6294], ["S", "4e", 0.1906, 0.5384, 0.6181]], "relaxed_in": "r²SCAN", "starting_structure": "a calculated one from the Open Quantum Materials Database"}, "values": {"net_doping_per_cm3": [1e+18, 1e+19, 1e+20, 1e+21], "seebeck_coefficient_microvolt_per_K": {"300 K": [-339, null, -44, null], "600 K": [-433, -242, -88, null], "900 K": [-492, -298, -132, null]}, "seebeck_coefficient_with_scattering_by_density_of_states_microvolt_per_K": {"300 K": [null, null, -22, null], "600 K": [-381, null, -45, null], "900 K": [-432, -238, -68, null]}, "seebeck_coefficient_by_axis_microvolt_per_K": {"best conducting": {"300 K": [null, null, -42, null], "600 K": [null, -238, -80, null], "900 K": [-483, -288, -114, null]}, "second": {"300 K": [null, -156, -45, null], "600 K": [-433, -242, -92, null], "900 K": [-496, -302, -149, null]}, "third": {"300 K": [-342, -160, -47, null], "600 K": [-439, -247, -97, null], "900 K": [-504, -310, -141, null]}}, "conductivity_over_relaxation_time_1e18_per_ohm_m_s": {"300 K": [null, 0.9, 8.0, null], "600 K": [0.087, 0.86, 7.7, null], "900 K": [0.082, 0.81, 7.3, null]}, "conductivity_over_relaxation_time_by_axis_1e18_per_ohm_m_s": {"best conducting": {"300 K": [null, null, 11, null], "600 K": [null, 1.2, 10, null], "900 K": [0.11, 1.1, 9.2, null]}, "second": {"300 K": [null, 0.76, 6.7, null], "600 K": [0.073, 0.72, 6.5, null], "900 K": [0.069, 0.68, 6.4, null]}, "third": {"300 K": [0.071, 0.69, 6.6, null], "600 K": [0.068, 0.68, 6.5, null], "900 K": [0.067, 0.66, 6.3, null]}}, "fermi_level_above_the_conduction_band_bottom_eV": {"300 K": [-0.04, 0.04, 0.23, null], "600 K": [-0.13, 0.0, 0.22, null], "900 K": [-0.25, -0.06, 0.19, null]}, "conductivity_mass_in_electron_masses": {"300 K": [null, 0.31, 0.35, null], "600 K": [0.32, 0.33, 0.36, null], "900 K": [0.35, 0.35, 0.39, null]}, "seebeck_mass_in_electron_masses": {"300 K": [null, null, 0.32, null], "600 K": [0.31, 0.32, 0.33, null], "900 K": [0.33, 0.33, 0.37, null]}, "highest_power_factor_over_relaxation_time_1e10_W_per_m_K2_s": {"300 K": null, "600 K": 9.2, "900 K": 18}, "doping_at_that_power_factor_per_cm3": {"300 K": null, "600 K": 5e+20, "900 K": 5e+20}, "seebeck_coefficient_at_that_power_factor_microvolt_per_K": {"300 K": null, "600 K": -59, "900 K": -80}, "with_a_coefficient_of_at_least_100_microvolt_per_K": {"highest_power_factor_over_relaxation_time_1e10_W_per_m_K2_s": {"300 K": null, "600 K": 6.5, "900 K": 14}, "doping_at_that_power_factor_per_cm3": {"300 K": null, "600 K": 4e+19, "900 K": 2e+20}, "seebeck_coefficient_at_that_power_factor_microvolt_per_K": {"300 K": null, "600 K": -133, "900 K": -101}}, "gap_of_these_bands_eV": 1.91}, "ground_state": {"method": "r²SCAN", "program": "dft", "energy_above_hull_meV_per_atom": 103, "magnetic_order": "none"}, "notes_on_the_results": {"notes": ["The bands are r²SCAN's, corrected by a fit to HSE06's own levels at 38 k-points. Near the edges the fit misses a point that is left out of it by about 5 meV, on average.", "The bands have a gap of 1.91 eV, against a gap of 1.25 eV in r²SCAN with spin–orbit coupling.", "Within 0.3 eV of their bottom, the conduction bands have minima at Γ (one valley).", "The sums count the calculated bands' states within 1.2 eV of the band edges, with BoltzTraP2's limit on the Fermi function's argument (fd._FD_XMAX) set to 60. For the second set, our script finds the mean squared velocity at each energy in bins of 0.005 meV, on up to eight randomly shifted k-meshes.", "BoltzTraP2 interpolated the bands from 818 k-points that symmetry leaves distinct, and misses further points near the edges by about 2 meV. The crystal's lattice planes lie up to 9.1 Å apart, so each k-point near a band edge was put on a line of 12 across the zone, at right angles to those planes. As a check, the sums were repeated with lines of half as many, and with a Fourier series that is smoother from one line to the next, each time with other random shifts. That changes the given tables of Seebeck coefficients and conductivities by 5% or less, with a coefficient's size taken as at least 86 μV/K and at most 500. Any that it changes by over 5%, or doesn't give, is null, as is an axis's coefficient wherever its conductivity is. So is any mass or power factor that rests on one, or itself changes by over 10%, or whose best doping isn't settled.", "A Seebeck coefficient is also null where the Fermi level would lie over 0.5 eV beyond the gap, which wasn't calculated.", "The highest power factor is sought among the dopings of 10¹⁷ to 10²¹ per cm³ that give the coefficient the carriers' own sign, and leave the Fermi level within 0.5 eV of the gap. At 600 and 900 K it is still rising at one of those limits. At 600 and 900 K its coefficient is under 100 μV/K in size, so the carriers' own conduction of heat would leave a poor thermoelectric.", "The remaining notes are on the crystal's structure and ground state.", "The crystal's relaxation began in space group P2_1 with 16 atoms in the primitive cell, and ended within 0.03 Å of the higher symmetry of space group P2_1/c.", "Started from a learned potential's guess instead, DFT relaxes the crystal into another form, with space group P2_1/c and 18.66 Å³ per atom, which is 7 meV per atom lower, and which the energy above the hull doesn't count."]}, "run_times": {"this_property": ["r²SCAN+SOC single point with band energies, 8 runs (16 atoms, 36 k-points): from 8 s (bands at 8 k-points) to 58 s (bands at 79 k-points) on 16 vCPUs, summing to 4.5 min.", "Gaussian-process model of a hybrid's correction to the bands, 3 runs: 2 s each on 4 vCPUs (Intel Xeon), summing to 6 s.", "HSE06+SOC single point with band energies, 4 runs (16 atoms, 18 k-points, light settings): from 77 s to 1.7 min (both of those: bands at 6 k-points) on 32 vCPUs (AMD EPYC), summing to 5.8 min.", "r²SCAN+SOC single point with band energies, 6 runs (16 atoms, 36 k-points): from 2.4 min to 2.6 min (both of those: bands at 77 k-points) on 16 vCPUs (Intel Xeon), summing to 15 min.", "BoltzTraP2, band interpolation and Boltzmann transport, 3 runs (16 atoms, 7 bands): from 11 s (524 irreducible k-points) to 17 s (818 irreducible k-points) on 4 vCPUs (AMD EPYC), summing to 41 s.", "BoltzTraP2, band interpolation and search for valleys (16 atoms, 7 bands, 364 irreducible k-points): 5 s on 4 vCPUs (AMD EPYC).", "Together these used 8.4 vCPU-hours."]}}